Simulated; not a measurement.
{"formula": "PuHfCl6", "space_group": "C2/m", "property": "magnetic ground state among collinear orders", "method": {"name": "r²SCAN+rVV10", "program": "dft", "known_error": "On compounds of Ce, Yb and the actinides in our tests, it told rightly whether a magnet has a net moment or is an antiferromagnet in 29 of 41, and gave moments to 30 of 43 that have no magnetic order."}, "notes": ["The moments are spins alone, and a site's is that within a sphere whose radius is about 0.4 of its atom's shortest bond.", "The values with spin–orbit coupling rest on a further run, with no atom moved and the spins started along c. All the others leave it out. A small change in an actinide's spin doesn't show that the coupling matters little.", "The polarisation is averaged over about 0.1 eV.", "A partly filled 5f shell has several states in r²SCAN, and a calculation can end in one that is up to 0.1 eV per atom above the lowest, with another gap and another ranking of the magnetic orders. In our tests, r²SCAN's volumes for metals with moments on plutonium ran from 6% too small to 10% too large.", "The moments on plutonium are the spins alone, without the orbital moment, which opposes the spin and is usually as large or larger. The real moments on plutonium, and their order, may be quite different, and in many such metals they vanish. With five 5f electrons plutonium's real moment is about 1 μB at most, and with six it is zero, so a larger spin here doesn't mean a larger real moment.", "Without a U, r²SCAN+rVV10 can turn an insulating oxide or halide with moments into a metal.", "r²SCAN+rVV10 can give a metal moments that are too large, or that the real one lacks, and can choose the wrong order."], "caution": "Some of these results are doubtful; see the notes after them.", "values": {"magnetic_order": "ferromagnetic", "kind_of_order_is_decided_in_this_method": false, "net_moment_μB_per_formula_unit": 6.0, "magnetisation_T": 0.32, "site_moments_μB": {"Pu": 5.17, "Hf": 0.19}, "spin_polarisation_at_fermi_level_percent": 100, "whole_band_gap_of_the_insulating_spin_eV": 4.63, "with_spin_orbit": {"sizes_of_spin_moments_μB": {"Pu": 4.97, "Hf": 0.21}, "net_spin_moment_μB_per_formula_unit": 5.86}, "without_it_on_the_same_k_points": {"sizes_of_spin_moments_μB": {"Pu": 5.17, "Hf": 0.19}, "net_spin_moment_μB_per_formula_unit": 6.0}, "list_of_orders": [{"order": "parallel spins", "energy_meV_per_magnetic_atom": 0}, {"order": "spins opposed in half of the Pu–Pu pairs at 6.31 Å, none at 6.43 Å and none at 6.63 Å", "energy_meV_per_magnetic_atom": 1.0}, {"order": "spins opposed in all of the Pu–Pu pairs at 6.31 Å, none at 6.43 Å and none at 6.63 Å", "energy_meV_per_magnetic_atom": 2.6}, {"order": "spins opposed in half of the Pu–Pu pairs at 6.31 Å, all at 6.43 Å and all at 6.63 Å", "energy_meV_per_magnetic_atom": 11.0}]}, "structure": {"cell": {"a": 6.635, "b": 10.734, "c": 6.429, "beta": 106.89}, "sites": [["Pu", "2a", 0, 0, 0], ["Hf", "2d", 0, 0.5, 0.5], ["Cl", "4i", 0.2461, 0, 0.712], ["Cl", "8j", 0.206, 0.3356, 0.7417]], "relaxed_in": "r²SCAN+rVV10", "starting_structure": "a calculated one from the Alexandria database"}, "ground_state": {"method": "r²SCAN+rVV10", "program": "dft", "energy_above_hull_meV_per_atom": 66}, "notes_on_the_results": {"notes": ["By their coarse meshes of k-points, the list's energies can be several meV off.", "The magnetic order is undecided, since the lowest states are too close to rank with confidence. One of them has opposed spins and no net moment, and the values are for another. The pairs that Cl bridges at over 140° are Hf–Cl–Pu at 5.25 Å (173°).", "This is the lowest state found from 11 collinear starts. The list's distances and energies, per Pu, are from rougher runs with fewer k-points, on the structure relaxed from parallel spins. With the two compared states relaxed and with the full k-points, the best other state of short period (spins opposed in all of the pairs at 6.31 Å, none at 6.43 Å and none at 6.63 Å) lies 4.5 meV per Pu higher. An order that turns over less often, as with two layers up and two down, or unevenly, as with one spin in four, lies closer to parallel spins, at +1.6 meV per Pu with the full k-points, but isn't counted as the best other state. The list leaves out further states, from +56 up.", "It is a half-metal, with its gap in the minority spin. DFT can miss strong correlation in the 5f bands of plutonium, so the real states at the Fermi level may be quite different."]}}